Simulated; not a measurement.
{"material": "amorphous In₅₈Ga₃₀Sn₁₂ oxide", "nominal_atomic_percent": {"Ga": 11.72, "In": 22.66, "O": 60.94, "Sn": 4.69}, "how_its_cells_were_made": "The learned potential PET-MAD-S 1.6 cooled 6 melts of about 99 atoms (starting temperature 3500 to 3800 K) at 78 to 84 K/ps, with its pressure corrected to DFT's, to 45% of their starting temperature, and then to 300 K in a few ps. VASP, in r²SCAN+rVV10 without spin, then relaxed each glass's atoms and volume at 0 K. Springs kept the hot anions from pairing. So fast a quench leaves more disorder than a real glass has, and the composition may really crystallise or unmix.", "cells": 6, "density": {"method": "The volume that VASP's r²SCAN+rVV10 gave after the learned potential's quench.", "known_error": "It was 4% from the measured density (root mean square) in 45 oxide glasses and dense films.", "g_per_cm3": 6.42}, "thermal_conductivity": {"method": "Calculated by the harmonic theory of Allen and Feldman, in r²SCAN+rVV10 without spin, by our plane-wave PAW DFT code. That relaxed each cell's atoms again at its volume, to 0.003 eV/Å, and found its force constants by perturbation theory, at 500 eV and Γ. They were interpolated to 4×4×4 wavevectors, with the long-ranged forces of the Born charges. A mode's diffusivity sums its couplings to the others by the heat flux, and we gave that sum's delta function a Gaussian's standard deviation of 1 to 1.1 meV, which is four spacings of the lower half of the modes. The modes have Bose–Einstein statistics, and the structure is frozen at every temperature. Anharmonicity, the long free paths of sound waves, any electrons' heat and a film's interfaces are left out.", "known_error": "It usually reads low, and it failed its check on films. For about 55 bulk oxide glasses at room temperature, it gave a median 0.8 of the measured value, and 0.65 to 1.1 for eight in ten. About a quarter of those were measured as diffusivities, which we multiplied by our own heat capacities. For 19 oxide and nitride films the median was 0.8 too, but that range was 0.5 to 1.6, and it predicted the changes between one laboratory's films no better than assuming none. In–Zn and In–Ga–Zn oxides read 0.45 to 0.75, and no oxide of Hf or Zr could be checked. Other temperatures are nearly unchecked, and the cold values can be much lower still, as Si₃N₄'s was at 100 K.", "numerical_tests": "In tests on three to fourteen oxide cells each, other k-points, a higher cutoff or HSE06 moved the value at 300 K by under 2%. Twice the atoms moved Al₂O₃'s by 2%, and SiO₂'s by −1 ± 8%. VASP's force constants, with our own sum, agreed within 3% in two cells.", "at_300_k_w_per_m_k": 0.788, "its_standard_error_over_the_cells": 0.02, "by_cell_at_300_k_w_per_m_k": {"1": 0.848, "2": 0.753, "3": 0.769, "4": 0.779, "5": 0.748, "6": 0.833}, "thermal_diffusivity_at_300_k_mm2_per_s": 0.314, "by_temperature_w_per_m_k": {"100 K": 0.447, "150 K": 0.584, "200 K": 0.678, "250 K": 0.743, "300 K": 0.788, "400 K": 0.843, "500 K": 0.873, "600 K": 0.891}}, "minimum_thermal_conductivity": {"method": "Cahill and Pohl's formula, for comparison, with the speeds of sound from Voigt's averages of VASP's r²SCAN+rVV10 elastic constants. For those a learned potential proposed how the ions follow a strain.", "known_error": "For about 75 oxides and nitrides, the value at 300 K was a median 1.0 times the measured one, and 0.7 to 1.6 for eight in ten. Such cells' Young's moduli average about a fifth under the measured ones, so the speeds are probably a tenth low.", "longitudinal_and_transverse_speeds_km_per_s": [5.07, 2.55], "at_300_k_w_per_m_k": 0.92, "at_high_temperature_w_per_m_k": 1.0}, "thermodynamics": {"method": "Our harmonic sums over the same r²SCAN+rVV10 modes of our DFT code, at constant volume.", "known_error": "They weren't checked against measurements. They leave out anharmonicity, expansion, the glass transition and the configurational entropy.", "heat_capacity_j_per_g_k": {"100 K": 0.173, "150 K": 0.252, "200 K": 0.313, "250 K": 0.358, "300 K": 0.39, "400 K": 0.431, "500 K": 0.455, "600 K": 0.468}, "vibrational_entropy_at_300_k_j_per_k_and_mole_of_atoms": 21.3, "zero_point_energy_mev_per_atom": 64.3}, "vibrations": {"method": "Our sums over the same harmonic r²SCAN+rVV10 modes and Allen–Feldman diffusivities of our DFT code, with the cells pooled. A participation ratio is 1 where all atoms share a mode's energy equally.", "known_error": "They weren't checked against measurements. In four cells of various glasses, VASP's wavenumbers agreed within about 5 cm⁻¹ (root mean square). So small a cell describes the lowest band poorly, and overstates a localised mode's participation ratio.", "columns": ["per cent of the modes", "their mean diffusivity in mm²/s", "per cent of the conductivity at 300 K", "their mean participation ratio at Γ", "per cent of the infrared intensity at Γ, by the Born charges of every cell"], "by_wavenumber_per_cm": {"0 to 50": [1.8, 0.879, 6.4, 0.22, 0.3], "50 to 100": [8.9, 0.482, 17.4, 0.28, 1.4], "100 to 150": [11.6, 0.421, 19.5, 0.33, 2.7], "150 to 200": [9.9, 0.375, 14.4, 0.38, 4.5], "200 to 250": [8.8, 0.29, 9.5, 0.39, 6.1], "250 to 300": [7.6, 0.217, 5.9, 0.37, 7.0], "300 to 350": [7.0, 0.197, 4.7, 0.33, 9.1], "350 to 400": [5.7, 0.212, 3.8, 0.25, 11.8], "400 to 450": [5.6, 0.231, 3.8, 0.24, 12.6], "450 to 500": [6.0, 0.255, 4.2, 0.24, 13.7], "500 to 550": [5.9, 0.248, 3.6, 0.24, 10.7], "550 to 600": [5.8, 0.216, 2.9, 0.23, 6.5], "600 to 650": [5.3, 0.18, 2.0, 0.19, 5.6], "650 to 700": [5.0, 0.154, 1.4, 0.15, 4.3], "700 to 750": [3.6, 0.096, 0.6, 0.1, 2.6], "750 to 800": [1.3, 0.038, 0.1, 0.04, 1.0], "800 to 850": [0.3, 0.003, 0.0, 0.02, 0.2]}}, "dielectric_response": {"method": "Perturbation theory in r²SCAN+rVV10 by our DFT code, on a shifted 2×2×2 mesh, with the ions' part from the harmonic modes at Γ. One soft mode can dominate that part in a cell, so these are medians over every cell.", "known_error": "These weren't themselves checked against measurements. In 356 oxide cells both constants were a median 2% above those of a method in VASP, whose static constant erred by about 25% against measured oxides. That one was 1.6 to 1.8 times too high for five of nine films with much La or Zr, and only 0.4 to 0.6 of the four highest measured constants, those of Nb₂O₅, SrTa₂O₆, LaLuO₃ and a bismuth borate.", "electronic_dielectric_constant": 4.2, "static_dielectric_constant": 14.6, "mean_born_charges_e": {"Ga": 2.98, "In": 3.27, "O": -2.09, "Sn": 3.96}}, "run_times": ["r²SCAN+rVV10 relaxation, perturbation theory with a field and Allen–Feldman sums in our DFT code, 6 runs (97 to 100 atoms): 613 to 672 s each on 16 vCPUs (AMD EPYC)."]}